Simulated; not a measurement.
{"formula": "Ti2FePtSb2", "space_group": "I-42d", "property": "point defect", "of": {"defect": "As on Sb's site"}, "method": {"name": "DD-RSH-CAM supercell at one k-point, with the atoms held where r²SCAN left them after a search in PBEsol, and corrected for its size", "program": "VASP 6.6.1, with our DFT code for the band gap and the permittivities, and pydefect 0.10.1 for the correction"}, "notes": ["Charges from +2 to −2 were calculated, in a supercell of 60 atoms whose images lie 11.3 Å apart. There, at one mean-value k-point, away from Γ, VASP relaxed 17 defect structures with PBEsol, and then, with r²SCAN, the best at each charge that the defect held. A relaxation stops, often at its first step in the second functional, once it is predicted to gain under 4 meV more in the first or 8 meV in the second, and that gain is counted. One that runs out of steps may have up to 50 meV left. The size correction (after Kumagai and Oba) uses a static permittivity of 32 to 34 by axis.", "An electron that might trap itself beside it wasn't sought. Only the nearest neighbours are listed, so longer bonds may be left out."], "caution": "The crystal's structure or ground state is in some doubt; see the notes after the results.", "values": {"host_band_gap_eV": 1.36, "stable_charges": [0], "transition_levels": []}, "structure": {"cell": {"a": 6.056, "c": 11.966}, "sites": [["Ti", "8d", 0.2374, 0.25, 0.125], ["Fe", "4a", 0, 0, 0], ["Pt", "4b", 0, 0, 0.5], ["Sb", "8d", 0.769, 0.25, 0.125]], "relaxed_in": "r²SCAN", "starting_structure": "a calculated one from the Open Quantum Materials Database"}, "ground_state": {"method": "r²SCAN", "program": "our DFT code", "energy_above_hull_meV_per_atom": 0, "magnetic_order": "none"}, "notes_on_the_results": {"notes": ["VASP then ran DD-RSH-CAM on one of the defect's structures and on the perfect cell, with the atoms held. Those are the states that were stable in r²SCAN or might become so, and the hybrid hasn't tested any other charge. The valence-band top is the perfect cell's highest level, moved by r²SCAN's step from its k-point to the true top, and the gap of 1.4 eV is DD-RSH-CAM's by our DFT code. These values leave out spin–orbit coupling, which narrows the ground state's gap by 0.05 eV. DD-RSH-CAM's share of exact exchange falls from 100% at short range to 5% at long range, which is the inverse of the crystal's electronic permittivity, and is half way between at 0.3 Å. Where a band edge is made of d levels whose shell isn't full, DD-RSH-CAM's gap can be far too wide: by 1 to 3 eV in the monoxides from MnO to NiO (Liu et al., 2020, J. Phys.: Condens. Matter 32, 015502). In our tests it is 0.7 eV too wide in TiO₂, whose shell is empty, and in LiCoO₂, whose cobalt has no moment, it is 6.5 eV where HSE06 gives 4.2.", "The defect is neutral at every Fermi level, with no level found in the gap. No positive state was found to be stable in the gap. No negative state was found to be stable in the gap.", "Counting from the valence-band top, the study from r²SCAN's energies, in HSE06's gap of 1.6 eV, has no level in the gap.", "At a charge of 0, it has 2 Fe at 2.44 Å, 2 Pt at 2.63 Å and 5 Ti at 2.74 to 2.97 Å, where Sb had 2 Fe at 2.55 Å, 2 Pt at 2.68 Å and 5 Ti at 2.84 to 3.03 Å.", "The remaining notes are on the crystal's structure and ground state.", "Without spin–orbit coupling, a narrow gap in r²SCAN of a compound of Sb, Te, Hg or Tl can be too wide as well as too narrow."], "on_the_method": {"known_error": "This sort of defect wasn't checked systematically, but donors' levels deeper than 0.1 eV were 0.4 eV from measured ones on average, and anion vacancies' 0.2 eV."}}, "run_times": {"this_property": ["Our DFT code, r²SCAN DFPT permittivity and Born charges with their ground state (12 atoms, 5×5×5 k-mesh, further k-points of its own for the field's response): 31 s on 16 vCPUs (AMD EPYC).", "Our DFT code, RPA@r²SCAN dielectric matrix at one q-point with its ground state (12 atoms, 4 k-points, 915 empty bands, 150 eV screening cutoff): 17 s on 16 vCPUs (AMD EPYC).", "Our DFT code, DD-RSH-CAM single point (12 atoms, 75 k-points): 82 s on 16 vCPUs (AMD EPYC).", "Our DFT code, DD-RSH-CAM's screened stand-in single point with band energies (12 atoms, 75 k-points, bands at 4 k-points): 2.0 min on 16 vCPUs (AMD EPYC).", "Our DFT code, r²SCAN single point (12 atoms, 75 k-points): 9 s on 4 vCPUs (AMD EPYC).", "Our DFT code, HSE06 single point with band energies (12 atoms, 75 k-points, bands at 4 k-points): 1.8 min on 16 vCPUs (AMD EPYC).", "Our DFT code, r²SCAN single point with band energies (12 atoms, 5×5×5 k-mesh, bands at 4 k-points): 9 s on 4 vCPUs (AMD EPYC).", "Our DFT code, r²SCAN DFPT Γ-point phonons, permittivity and Born charges with their ground state (12 atoms, 5×5×5 k-mesh, further k-points of its own for the field's response): 55 s on 16 vCPUs (AMD EPYC).", "pydefect, finite-size charge corrections, 14 runs: 2 to 3 s each on 4 vCPUs (AMD EPYC), summing to 31 s.", "Its runs, timed or not, include those on the perfect crystal, and the semilocal search for the defect's structures."]}}